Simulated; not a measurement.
{"formula": "Ba4AsS2", "space_group": "Cmcm", "property": "relaxed structure and formation energy", "method": {"name": "r²SCAN+rVV10", "program": "dft", "known_error": "On compounds with a large volume per atom in our tests, it missed measured formation enthalpies by 0.06 eV per atom and volumes by 1.7% on average. Its competing phases and elements may have used any of our builds. Put on one zero, their energies agreed within 0.13 meV per atom in nine of ten, but about one magnetic run in fifty ended in another state."}, "notes": ["A learned potential took the relaxation's first steps, and DFT finished it. No distortion of lower symmetry was looked for, except any that an order of spins or orbitals brings, so the crystal may be unstable against one.", "A label such as Ba1 counts that element's sites, in the structure's order.", "The formation energy is relative to bcc Ba, grey As and orthorhombic S₈.", "Our list of phases has no other structure of this formula, so none was compared.", "r²SCAN+rVV10 can choose the wrong magnetic order, or give one to a crystal that really has none."], "values": {"formation_energy_eV_per_atom": -1.833, "energy_above_hull_meV_per_atom": 62, "cohesive_energy_eV_per_atom": 4.42, "band_gap_eV": 0.12, "gap_is_direct": false, "least_direct_gap_eV": 0.21, "density_g_per_cm3": 4.49, "volume_Å3_per_atom": 36.39, "magnetic_order": "antiferromagnetic", "kind_of_order_is_decided_in_this_method": true, "net_moment_μB_per_formula_unit": 0.0, "dimensions_of_bonding": 3, "is_polar": false, "nearest_neighbours_Å": {"Ba–S": 3.09, "Ba–As": 3.31}, "neighbours": {"Ba1": "4 S at 3.15 Å and 2 As at 4.14 Å [BaS₄As₂ octahedron, uneven bonds, angles 87 to 93°]", "Ba2": "2 S at 3.17 Å and 2 As at 3.31 Å [BaS₂As₂, with angles of 88, 107 and 132°]", "Ba3": "3 S (1 at 3.09 and 2 at 3.24 Å) and 2 As at 3.38 Å [BaS₃As₂ square pyramid]", "As": "8 Ba (2 at 3.31, 4 at 3.38 and 2 at 4.14 Å)", "S": "6 Ba at 3.09 to 3.24 Å"}, "shortest_distances_of_other_pairs_Å": {"Ba–Ba": 3.75}, "lowest_mixture_of_other_formulas": [{"formula": "Ba4As2S", "space_group": "I-42d", "share_of_atoms": 0.5, "formation_energy_eV_per_atom": -1.691, "structure_is_by_analogy": true}, {"formula": "BaS", "space_group": "Fm-3m", "share_of_atoms": 0.429, "formation_energy_eV_per_atom": -2.448, "structure_is_from": "the Materials Project"}, {"formula": "Ba", "share_of_atoms": 0.071}], "energy_above_that_mixture_meV_per_atom": 62}, "structure": {"cell": {"a": 4.58, "b": 14.753, "c": 15.078}, "sites": [["Ba", "4a", 0, 0, 0], ["Ba", "4c", 0, 0.4538, 0.25], ["Ba", "8f", 0, 0.2733, 0.6258], ["As", "4c", 0, 0.1155, 0.25], ["S", "8f", 0, 0.3659, 0.0578]], "relaxed_in": "r²SCAN+rVV10", "before_relaxation": {"source": "a calculated one from the Alexandria database", "space_group": "Cmcm", "cell": {"a": 4.609, "b": 14.927, "c": 15.265}, "sites": [["Ba", "4a", 0, 0, 0], ["Ba", "4c", 0, 0.4553, 0.25], ["Ba", "8f", 0, 0.2739, 0.6237], ["As", "4c", 0, 0.1148, 0.25], ["S", "8f", 0, 0.3661, 0.0593]]}}, "notes_on_the_results": {"notes": ["The hull is built from a list of measured and predicted phases of these elements, in the same method. Most of those were relaxed by a learned potential and then loosely by DFT, which in a few left the potential's cell as it was. Unlike the crystal, the competing phases and elements weren't searched for opposed orders of spins that no one atom holds, which could lower some of them.", "Through its 2 As and 4 S, Ba1 shares edges with 12 Ba, and corners with 10 Ba (Ba–S/As–Ba 131 to 177°). Through its 2 As and 2 S, Ba2 shares edges with 6 Ba, and corners with 12 Ba (Ba–S/As–Ba 88 to 178°). Through its 2 As and 3 S, Ba3 shares edges with 9 Ba, and corners with 11 Ba (Ba–S/As–Ba 88 to 178°).", "The relaxed crystal is itself among the listed phases, one from Alexandria.", "Each spin is spread over several atoms or lies between them. The spin density's absolute value adds up to 0.88 μB per formula unit, and the moments within atomic spheres, without their signs, to 0.16. The state that counts as parallel spins has a net moment of 0.98 μB per formula unit.", "The band gap is indirect, from a point near k = (0.17, 1, 0.5) to the zone-boundary point k = (0, 1, 0.5). At their nearest, the two edges' k-points lie 0.23 Å⁻¹ apart. The least direct gap lies at the zone-boundary point k = (0, 1, 0.5). Here k is in the reciprocal axes of the conventional cell."]}, "run_times": {"relaxation_and_ground_state": ["The learned potential PET-MAD, first guess at the structure, which DFT may not use (14 atoms): 18 s on 4 vCPUs (AMD EPYC).", "r²SCAN+rVV10 single point, 2 runs (14 atoms): 17 s (80 k-points, light settings) and 24 s (24 k-points, spin-polarised) on 4 vCPUs (AMD EPYC).", "r²SCAN+rVV10 single point, 9 runs (spin-polarised, light settings): from 10 s (14 atoms, 80 k-points) to 25 s (28 atoms, 48 k-points) on 16 vCPUs (AMD EPYC), summing to 2.1 min.", "r²SCAN+rVV10 relaxation, 4 runs (14 atoms): from 11 s (192 k-points, 2 steps) to 38 s (80 k-points, spin-polarised, 7 steps) on 16 vCPUs (AMD EPYC), summing to 94 s.", "r²SCAN+rVV10 single point, 26 runs (spin-polarised): from 15 s (14 atoms, 48 k-points, light settings) to 2.6 min (28 atoms, 96 k-points) on 16 vCPUs (Intel Xeon), summing to 23 min.", "r²SCAN+rVV10 relaxation (14 atoms, 192 k-points, spin-polarised, 3 steps): 3.9 min on 16 vCPUs (Intel Xeon).", "r²SCAN+rVV10 single point with band energies, 3 runs (14 atoms, 192 k-points, spin-polarised): from 58 s (bands at 18 k-points) to 98 s (bands at 71 k-points) on 16 vCPUs (Intel Xeon), summing to 4.2 min.", "Together these used 9.4 vCPU-hours."]}}